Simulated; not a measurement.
{"formula": "Ni12Al3Sn", "space_group": "P4/mmm", "property": "relaxed structure and formation energy", "method": {"name": "r²SCAN", "program": "dft", "known_error": "On magnetic metals in our tests, it missed measured formation enthalpies by 0.08 eV per atom and volumes by 2% on average. Its competing phases and elements may have used any of our builds. Put on one zero, their energies agreed within 0.13 meV per atom in nine of ten, but about one magnetic run in fifty ended in another state."}, "notes": ["A learned potential took the relaxation's first steps, and DFT finished it. No distortion of lower symmetry was looked for, except any that an order of spins or orbitals brings, so the crystal may be unstable against one.", "The values with spin–orbit coupling rest on a further run, with no atom moved and the spins started along c. All the others leave it out.", "The hull is built from a list of measured and predicted phases of these elements, in the same method. Most of those were relaxed by a learned potential and then loosely by DFT, which in a few left the potential's cell as it was.", "In our tests the cohesive energies of 22 transition metals missed by 0.4 eV per atom on average, and a compound carries its elements' errors in proportion.", "The states at the Fermi level are averaged over about 0.1 eV.", "A label such as Ni1 counts that element's sites, in the structure's order.", "The formation energy is relative to ferromagnetic fcc Ni, fcc Al and grey Sn.", "Our list of phases has no other structure of this formula, so none was compared.", "r²SCAN puts grey tin, the reference for Sn, about 0.1 eV per atom too far below white tin, the metal (against the real difference in Mehl et al., arXiv:2010.07168). So a metal's formation energy can be about 0.1 eV too high for each Sn atom, as our fit to measured intermetallics also finds, with a wide scatter. That changes its energy above the hull only where elemental Sn is a competing phase."], "caution": "Some of these results are doubtful; see the notes after them.", "values": {"formation_energy_eV_per_atom": -0.342, "energy_above_hull_meV_per_atom": 10, "cohesive_energy_eV_per_atom": 4.71, "band_gap_eV": 0.0, "states_at_fermi_level_per_eV_per_atom": 0.56, "unenhanced_sommerfeld_coefficient_mJ_per_K2_per_mol_of_atoms": 1.33, "density_g_per_cm3": 8.25, "volume_Å3_per_atom": 11.37, "magnetic_order": "ferromagnetic", "kind_of_order_is_decided_in_this_method": false, "net_moment_μB_per_formula_unit": 3.01, "formation_energy_with_spin_orbit_eV_per_atom": -0.342, "band_gap_with_spin_orbit_eV": 0.0, "states_at_fermi_level_with_spin_orbit_per_eV_per_atom": 0.57, "dimensions_of_bonding": 3, "is_polar": false, "nearest_neighbours_Å": {"Ni–Ni": 2.48, "Ni–Al": 2.49, "Ni–Sn": 2.53}, "neighbours": {"Ni1 and Ni3": "8 Ni at 2.48 to 2.49 Å and 4 Al at 2.53 Å [cuboctahedron]", "Ni2": "4 Sn at 2.53 Å and 8 Ni at 2.62 Å [cuboctahedron]", "Ni4": "4 Al at 2.49 Å and 8 Ni (4 at 2.49 and 4 at 2.53 Å) [cuboctahedron]", "Ni5": "8 Ni (2 at 2.48, 4 at 2.53 and 2 at 2.62 Å), 2 Al at 2.49 Å and 2 Sn at 2.62 Å [cuboctahedron]", "Al1 and Al2": "12 Ni at 2.49 to 2.53 Å [cuboctahedron]", "Sn": "12 Ni (4 at 2.53 and 8 at 2.62 Å) [cuboctahedron]"}, "shortest_distances_of_other_pairs_Å": {"Al–Al": 3.46, "Sn–Sn": 3.58, "Al–Sn": 3.64}, "lowest_mixture_of_other_formulas": [{"formula": "Ni3Al", "space_group": "Pm-3m", "share_of_atoms": 0.75, "formation_energy_eV_per_atom": -0.424, "structure_is_from": "the Materials Project"}, {"formula": "Ni3Sn2", "space_group": "Pnma", "share_of_atoms": 0.156, "formation_energy_eV_per_atom": -0.215, "structure_is_from": "the Materials Project"}, {"formula": "Ni", "share_of_atoms": 0.094}], "energy_above_that_mixture_meV_per_atom": 10}, "structure": {"cell": {"a": 3.578, "c": 14.209}, "sites": [["Ni", "1a", 0, 0, 0], ["Ni", "1b", 0, 0, 0.5], ["Ni", "2g", 0, 0, 0.2443], ["Ni", "4i", 0, 0.5, 0.1219], ["Ni", "4i", 0, 0.5, 0.365], ["Al", "1c", 0.5, 0.5, 0], ["Al", "2h", 0.5, 0.5, 0.2435], ["Sn", "1d", 0.5, 0.5, 0.5]], "relaxed_in": "r²SCAN", "before_relaxation": {"source": "a calculated one, made by putting other elements into a structure from the Materials Project or the Crystallography Open Database and relaxing it with the learned potential PET-OMat", "space_group": "P4/mmm", "cell": {"a": 3.612, "c": 14.325}, "sites": [["Ni", "1a", 0, 0, 0], ["Ni", "1b", 0, 0, 0.5], ["Ni", "2g", 0, 0, 0.2439], ["Ni", "4i", 0, 0.5, 0.1216], ["Ni", "4i", 0, 0.5, 0.3652], ["Al", "1c", 0.5, 0.5, 0], ["Al", "2h", 0.5, 0.5, 0.2433], ["Sn", "1d", 0.5, 0.5, 0.5]]}}, "notes_on_the_results": {"notes": ["The relaxed crystal is itself among the listed phases, one from Alexandria.", "The magnetic order is undecided, since the lowest states are too close to rank with confidence. DFT often gives a metal weak moments that the real one lacks, so this one's may not be real."]}, "run_times": {"relaxation_and_ground_state": ["The learned potential PET-OMat, first guess at the structure, which DFT may not use (16 atoms): 14 s on 4 vCPUs (AMD EPYC).", "r²SCAN single point, 12 runs (16 atoms): from 15 s (50 k-points, spin-polarised) to 95 s (256 k-points, spin-polarised, light settings) on 4 vCPUs (AMD EPYC), summing to 8.0 min.", "r²SCAN single point, 13 runs (spin-polarised): from 16 s (16 atoms, 256 k-points, light settings) to 1.8 min (32 atoms, 676 k-points) on 16 vCPUs, summing to 7.3 min.", "r²SCAN relaxation (16 atoms, 256 k-points, spin-polarised, 5 steps): 22 s on 16 vCPUs (AMD EPYC).", "r²SCAN single point, 15 runs (32 atoms, 128 k-points, spin-polarised, light settings): 1.8 to 12 min each on 16 vCPUs (AMD EPYC), summing to 83 min.", "r²SCAN single point (32 atoms, 128 k-points, spin-polarised, light settings): 4.2 min on 32 vCPUs (AMD EPYC).", "r²SCAN single point with band energies (16 atoms, 1,352 k-points, bands at 141 k-points, spin-polarised): 56 s on 16 vCPUs (AMD EPYC).", "r²SCAN single point with density of states (16 atoms, 98 k-points, 784-point k-mesh for the density of states, spin-polarised): 19 s on 16 vCPUs (AMD EPYC).", "r²SCAN+SOC single point with density of states (16 atoms, 98 k-points, 784-point k-mesh for the density of states): 66 s on 16 vCPUs (AMD EPYC).", "Together these used 28 vCPU-hours."]}}